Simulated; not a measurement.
{"formula": "AuGa2Se4", "space_group": "P-42m", "property": "relaxed structure and formation energy", "method": {"name": "r²SCAN+rVV10", "program": "dft"}, "notes": ["A learned potential took the relaxation's first steps, and DFT finished it. No distortion of lower symmetry was looked for, except any that an order of spins or orbitals brings, so the crystal may be unstable against one.", "The values with spin–orbit coupling rest on a further run, with no atom moved. All the others leave it out.", "The hull is built from a list of measured and predicted phases of these elements, in the same method. Most of those were relaxed by a learned potential and then loosely by DFT, which in a few left the potential's cell as it was.", "In our tests the cohesive energies of 22 transition metals missed by 0.4 eV per atom on average, and a compound carries its elements' errors in proportion.", "The states at the Fermi level are averaged over about 0.1 eV.", "The formation energy is relative to fcc Au, α-Ga and trigonal Se.", "Our list of phases has no other structure of this formula, so none was compared."], "structure": {"cell": {"a": 5.304, "c": 6.096}, "sites": [["Au", "1a", 0, 0, 0], ["Ga", "2f", 0.5, 0, 0.5], ["Se", "4n", 0.2735, 0.2735, 0.252]], "relaxed_in": "r²SCAN+rVV10", "before_relaxation": {"source": "a calculated one from the Alexandria database", "space_group": "P-42m", "cell": {"a": 5.39, "c": 6.248}, "sites": [["Au", "1a", 0, 0, 0], ["Ga", "2f", 0.5, 0, 0.5], ["Se", "4n", 0.2718, 0.2718, 0.2543]]}}, "values": {"formation_energy_eV_per_atom": -0.425, "energy_above_hull_meV_per_atom": 96, "cohesive_energy_eV_per_atom": 3.38, "band_gap_eV": 0.0, "states_at_fermi_level_per_eV_per_atom": 0.5, "unenhanced_sommerfeld_coefficient_mJ_per_K2_per_mol_of_atoms": 1.17, "density_g_per_cm3": 6.32, "volume_Å3_per_atom": 24.49, "magnetic_order": "none", "formation_energy_with_spin_orbit_eV_per_atom": -0.424, "band_gap_with_spin_orbit_eV": 0.0, "states_at_fermi_level_with_spin_orbit_per_eV_per_atom": 0.5, "dimensions_of_bonding": 3, "is_polar": false, "nearest_neighbours_Å": {"Ga–Se": 2.41, "Au–Se": 2.56}, "neighbours": {"Au": "4 Se at 2.56 Å [AuSe₄ tetrahedron]", "Ga": "4 Se at 2.41 Å [GaSe₄ tetrahedron, angles 102 to 120°]", "Se": "2 Ga at 2.41 Å and 1 Au at 2.56 Å"}, "shortest_distances_of_other_pairs_Å": {"Ga–Ga": 3.75}, "lowest_mixture_of_other_formulas": [{"formula": "Ga2Se3", "space_group": "Cc", "share_of_atoms": 0.714, "formation_energy_eV_per_atom": -0.694, "structure_is_from": "the Materials Project"}, {"formula": "AuSe", "space_group": "C2/m", "share_of_atoms": 0.286, "formation_energy_eV_per_atom": -0.088, "structure_is_from": "the Materials Project"}], "energy_above_that_mixture_meV_per_atom": 96}, "notes_on_the_results": {"notes": ["Through its 4 Se, Au shares corners with 8 Ga. Through its 4 Se, Ga shares corners with 4 Au and 4 Ga (Ga–Se–Ga 102°).", "No lower state came from starting with parallel or opposed spins."], "on_the_method": {"known_error": "On compounds with a large volume per atom in our tests, it missed measured formation enthalpies by 0.06 eV per atom and volumes by 1.7% on average. Its competing phases and elements may have used any of our builds. Put on one zero, their energies agreed within 0.13 meV per atom in nine of ten, but about one magnetic run in fifty ended in another state."}}, "run_times": {"relaxation_and_ground_state": ["The learned potential PET-MAD, first guess at the structure, which DFT may not use (7 atoms): 18 s on 4 vCPUs (AMD EPYC).", "r²SCAN+rVV10 single point, 8 runs (7 atoms): from 8 s (192 k-points, light settings) to 17 s (192 k-points, spin-polarised, light settings) on 4 vCPUs (AMD EPYC), summing to 97 s.", "r²SCAN+rVV10 single point, 4 runs (14 atoms, spin-polarised, light settings): from 9 s (100 k-points) to 11 s (96 k-points) on 16 vCPUs, summing to 39 s.", "r²SCAN+rVV10 relaxation (7 atoms, 200 k-points, 6 steps): 20 s on 4 vCPUs (AMD EPYC).", "r²SCAN+rVV10 single point with band energies (7 atoms, 256 k-points, bands at 138 k-points): 9 s on 16 vCPUs (AMD EPYC).", "r²SCAN+rVV10 single point with density of states (7 atoms, 108 k-points, 864-point k-mesh for the density of states): 12 s on 4 vCPUs (AMD EPYC).", "r²SCAN+rVV10+SOC single point with density of states (7 atoms, 108 k-points, 864-point k-mesh for the density of states): 24 s on 16 vCPUs (AMD EPYC).", "Together these used 29 vCPU-minutes."]}}